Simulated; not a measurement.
{"formula": "LaFe4As12", "space_group": "Im-3", "property": "electric field gradients and quadrupole couplings", "method": {"name": "r²SCAN", "program": "dft", "known_error": "In our tests on 74 crystals, none a known magnet or with a U, 83 quadrupole couplings lay typically 10% from the measured ones, but small ones can be far off, and in four salts with nearly degenerate d orbitals Fe's Mössbauer splittings were mostly 1.6 to 3 times too large."}, "notes": ["The gradients are for atoms at rest. Vzz is the tensor's principal value of largest size. A coupling is the size of eQVzz/h, for the isotope's tabulated quadrupole moment Q (Stone, IAEA, INDC(NDS)-0833, 2021).", "The gradients are those of the magnetic state, whose order, uneven filling of the orbitals or slight distortion can give a site a gradient or an asymmetry that the structure's symmetry forbids. Where it makes a site's atoms differ, the largest is given. An NQR line leaves out the hyperfine field of that order, which would split it."], "caution": "Some of these results are doubtful; see the notes after them.", "values": {"sites": {"La": {"Vzz_1e21_V_per_m2": 0.0}, "Fe": {"Vzz_1e21_V_per_m2": 2.11, "asymmetry": 0.0}, "As": {"Vzz_1e21_V_per_m2": -15.3, "asymmetry": 0.34, "Vzz_axis": "along ⟨100⟩", "isotope": "75As", "quadrupole_coupling_size_MHz": 115, "highest_NQR_line_MHz": 58.6}}}, "structure": {"cell": {"a": 8.307}, "sites": [["La", "2a", 0, 0, 0], ["Fe", "8c", 0.25, 0.25, 0.25], ["As", "24g", 0, 0.1554, 0.3444]], "relaxed_in": "r²SCAN", "starting_structure": "a calculated one from the Materials Project"}, "ground_state": {"method": "r²SCAN", "program": "dft", "energy_above_hull_meV_per_atom": 0, "magnetic_order": "ferromagnetic"}, "notes_on_the_results": {"notes": ["By Löwdin's projections, As's p orbital along the axis of Vzz holds 1.27 electrons, and the two across it 1.06 each on average. These counts move charge from anions to cations, so they compare only between sites with like neighbours, and to about 0.03 electron. In our tests such counts followed large changes of a gradient, but not always those of about 10%.", "At Fe, a coarser mesh of k-points may change the gradient by up to a quarter, or by 0.04 × 10²¹ V/m² where it is small.", "The remaining notes are on the crystal's structure and ground state.", "DFT often gives a metal weak moments that the real one lacks, so this one's may not be real.", "The ground state's Fermi level lies about 0.6 eV below a gap of about 0.5 eV, with 1 hole between them for every 17 atoms."]}, "run_times": {"this_property": ["r²SCAN single point with electric field gradients, 2 runs (17 atoms, spin-polarised): 17 s (7×7×7 k-mesh) and 31 s (9×9×9 k-mesh) on 16 vCPUs (AMD EPYC).", "r²SCAN single point (17 atoms, 8×8×8 k-mesh, spin-polarised): 29 s on 16 vCPUs (AMD EPYC).", "Together these used 21 vCPU-minutes."]}}